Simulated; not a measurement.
{"formula": "Ce3Pd3Bi4", "space_group": "I-43d", "property": "sound speeds, the Debye temperature, and rough estimates of the thermal conductivity", "method": {"name": "Christoffel's equation for sound, starting from the crystal as relaxed in rev-vdW-DF2", "program": "VASP 6.6.1", "run_in": "rev-vdW-DF2", "by_quantity": ["Debye temperature, longitudinal speed of sound, transverse speed of sound: rev-vdW-DF2, from the elastic constants"], "in_general": "The elastic constants, from strained cells in the ground state's own method, give the speeds and the Debye temperature. Cahill's model gives the conductivity of a glass, and Slack's formula a rough one for the crystal, with no scattering calculated and the anharmonicity guessed from Poisson's ratio. In our test on 51 measured crystals, with r²SCAN's elastic constants, Slack's was typically off by a factor of 2.6, either way. The ground state's own program gives the stresses. Our own scripts fit the elastic constants to them, and apply the published formulas."}, "values": {"longitudinal_sound_speed_of_a_polycrystal_in_km/s": 3.51, "shear_sound_speed_of_a_polycrystal_in_km/s": 1.84, "Debye_mean_of_the_sound_speeds_in_km/s": 2.06, "highest_sound_speed_in_any_direction_in_km/s": 3.53, "lowest_sound_speed_in_any_direction_in_km/s": 1.8, "acoustic_impedance_of_a_polycrystal_in_MRayl": 36.8, "Debye_temperature_from_the_elastic_constants_in_K": 210, "least_lattice_thermal_conductivity_at_300_K_by_Cahill's_model_in_W/(m_K)": 0.45, "lattice_thermal_conductivity_at_300_K_by_Slack's_formula_in_W/(m_K)": 1.8}, "structure": {"cell": {"a": 9.991}, "sites": [["Ce", "12a", 0.375, 0, 0.25], ["Pd", "12b", 0.875, 0, 0.25], ["Bi", "16c", 0.0871, 0.0871, 0.0871]], "relaxed_in": "rev-vdW-DF2", "starting_structure": "a calculated one from the Materials Project"}, "notes_on_the_results": {"notes": ["Sound, from the elastic constants by VASP's rev-vdW-DF2: in a polycrystal 3.51 km/s lengthwise and 1.84 in shear, from a bulk modulus of 81.8 GPa, a shear modulus of 35.6 GPa and a density of 10.49 g/cm³. Its acoustic impedance is 36.8 MRayl.", "The three waves' speeds in km/s are 3.48, 1.87 and 1.87 along a. Over all directions they range from 1.80 to 3.53.", "Debye temperature: 210 K, from a mean speed of 2.06 km/s, which is over the single crystal's directions and weights the slowest waves most.", "Cahill's model gives 0.45 W/(m K) at 300 K for the conductivity that its lattice would have as a glass, which is roughly the least that it could have.", "Slack's formula gives 1.8 W/(m K) at 300 K, for 20 atoms in the primitive cell and a Grüneisen parameter of 1.84, which is only guessed from Poisson's ratio, 0.31. No scattering of phonons was calculated."]}, "run_times": {"this_calculation": ["The learned potential PET-OMat, finite-difference Hessian to precondition DFT's relaxation, 2 runs (20 atoms): 13 s each on 4 vCPUs (AMD EPYC).", "VASP, rev-vdW-DF2 relaxation in a fixed cell for the elastic constants, 2 runs (20 atoms, 7×7×7 k-mesh, 3 steps): 95 to 97 min each on 32 vCPUs (AMD EPYC).", "Together these used 102 vCPU-hours."]}}